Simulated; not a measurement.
{"formula": "Zn2Te3O8", "space_group": "C2/c", "property": "large polarons", "method": {"name": "r²SCAN, by Fröhlich's model and Feynman's solution of it, from the band masses, the Born charges and the vibrations at Γ", "program": "dft", "known_error": "In our tests on six simple semiconductors and halides, the electrons' coupling lay within 20% of the value that follows from measurements in five (listed by Devreese, arXiv:cond-mat/0004497) and was half of it in CuCl (whose measured phonon we took from memory), and holes, edges of d or f bands and compounds of Pb, Bi or Po weren't tested."}, "notes": ["Spin–orbit coupling is left out. Where an edge is made of the levels of Te, other than s levels, it can change that carrier's mass severalfold, and the other values change with the mass.", "Masses are in electron masses, at the polar phonons' energy from each band edge, and α is the Fröhlich coupling. The model leaves out short-range forces, which can trap a carrier whatever its α.", "Here k is in the reciprocal vectors of the cell that is given.", "The remaining notes are on the crystal's structure and ground state.", "The gap in r²SCAN is typically 20 to 30% too narrow, by our tests."], "structure": {"cell": {"a": 12.696, "b": 5.192, "c": 11.833, "beta": 99.71}, "sites": [["Zn", "8f", 0.2275, 0.2197, 0.3427], ["Te", "4e", 0, 0.8664, 0.25], ["Te", "8f", 0.1368, 0.2035, 0.0534], ["O", "8f", 0.0815, 0.0908, 0.3545], ["O", "8f", 0.1133, 0.1037, 0.6411], ["O", "8f", 0.1971, 0.388, 0.1863], ["O", "8f", 0.2355, 0.5179, 0.4624]], "relaxed_in": "r²SCAN", "starting_structure": "a measured one from the Crystallography Open Database"}, "values": {"electron_frohlich_coupling": null, "electron_polaron_binding_meV": null, "electron_polaron_mass_m_e": null, "hole_frohlich_coupling": 7.24, "hole_polaron_binding_meV": null, "hole_polaron_mass_m_e": null, "mean_longitudinal_polar_phonon_meV": 53}, "ground_state": {"method": "r²SCAN", "program": "dft", "energy_above_hull_meV_per_atom": 0, "magnetic_order": "none"}, "notes_on_the_results": {"notes": ["ε∞ is 4.06 and ε₀ is 17.0, and 1/ε∞ − 1/ε₀, as a mean over directions, is 0.183. The longitudinal polar modes that screen most lie between 26 and 93 meV. One mean stands for them only roughly.", "Electrons, at a point near k = (0.67, 0.39, −0.39): the conductivity mass is 1.3, and α uses ⟨√m⟩² = 1.7. Summed over the polar modes, α is 3.96, and with a mean phonon of 52 meV the length √(ħ/2mω) is 6.6 Å. The polaron is bound by 216 meV, and its mass is 5.4. With the band's anisotropy, the coupling adds to the polaron's mass, to first order, as α = 5.63 would in a round band. By direction and band, the masses run from about 0.55 to 16 or more, so one mass stands for them only roughly. The polaron's mass is unsure, since at so strong a coupling it rises steeply with any error in α, and the carrier may trap itself. None of these numbers for the electrons counts as a value, since in r²SCAN another valley at the zone-boundary point k = (1, 0, 0), or a flat stretch of the band, lies within 0.05 eV of their edge, and the model leaves that out.", "Holes, at a point near k = (0.75, 0.31, −0.17): the conductivity mass is 5.7, and α uses ⟨√m⟩² = 5.7. Summed over the polar modes, α is 7.24, and with a mean phonon of 52 meV the length √(ħ/2mω) is 3.6 Å. The polaron is bound by 444 meV, and its mass is 130. With the band's anisotropy, the coupling adds to the polaron's mass, to first order, as α = 8.46 would in a round band. By direction and band, the masses run from about 2.7 to 22 or more, so one mass stands for them only roughly. The polaron's binding and mass count as no value, since so strongly coupled a carrier may well trap itself and hop, which a large polaron's model doesn't describe.", "Each band within 0.12 eV of an edge is calculated out to 0.4 Å⁻¹ from it, and interpolated smoothly between the calculated directions. The conductivity mass is from the carriers' mean squared speed in those bands, by Boltzmann's weights. Their kT is set to two fifths of the phonons' energy, so that a parabolic band's current would be carried at that energy.", "For the coupling and the range of masses, a band is taken as a parabola in each direction, which understates α and the polaron's mass where it flattens further out. Where it doesn't reach the phonons' energy, the parabola is fitted where it comes nearest to that, and is rough. In the coupling, a split-off band counts by its Boltzmann factor at 300 K, or is left out if it's over 0.04 eV away and flat in some direction. A polaron's mass is the conductivity mass times the factor that Feynman's whole solution gives for the ellipsoid that best fits its band."]}, "run_times": {"this_property": ["r²SCAN DFPT Γ-point phonons, permittivity and Born charges with their ground state (26 atoms, 24 k-points, further k-points of its own for the field's response): 78 s on 16 vCPUs (Intel Xeon).", "r²SCAN single point with band energies, 2 runs (26 atoms, 24 k-points, bands at 393 k-points): 40 to 47 s each on 16 vCPUs (AMD EPYC).", "r²SCAN single point with band energies, 4 runs (26 atoms, 24 k-points): from 13 s (bands at 1 k-point) to 17 s (bands at 5 k-points) on 4 vCPUs (AMD EPYC), summing to 61 s.", "Together these used 48 vCPU-minutes."]}}